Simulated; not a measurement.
{"material": "amorphous SiO₂/largely crystalline HfO₂ with an oxide layer of 75% V and 25% Y", "family": "dipole layers between amorphous silica and largely crystalline hafnia", "design": {"dopant": "V", "codopant": "Y", "share": 25}, "added_cations_1e14_per_cm2": {"V": 5.44, "Y": 1.81}, "method": "Learned potentials made this structure. NEP89 quenched the two films, and PET-MAD relaxed them, and then, with every mass set to 25 u, melted the middle of the stack at 5000 K, held it at 3200 K for 4.5 ps, cooled it to 1400 K in 9 ps and then to 100 K, and relaxed it. r²SCAN at 500 eV (PAW, Γ point, dipole correction) then relaxed it for up to 12 steps, towards 0.12 eV/Å. Atoms tagged 0 stayed where the potentials put them, and those tagged 2 moved as one body. The undoped stacks' and crystalline oxides' values were calculated beforehand in the DFT code, with the same PAW files. A threshold shift is the vacuum step of a blank, which is the same stack with a layer of HfO₂, less this stack's.", "check_against_measurements": "This method missed its check: for six elements, differences between mean shifts were 0.32 V off, where 0.25 was allowed and predicting no change gives 0.44. That supports a large change's direction, and not its size. The other quantities are unchecked. No measured shift was compared for V. Measured with Y alone, in other stacks: −0.14 V for 0.1 nm of its oxide, and −0.22 V for 0.7 nm (Zheng et al., IEEE Transactions on Electron Devices, 2022).", "limits": "There is no silicon channel, gate metal or fixed charge, and the layer was put at the interface by hand. The potentials have no explicit long-range electrostatics. PET-MAD's energies favour large dipoles more than r²SCAN's do, so it probably exaggerates differences between layers. The slab's free faces can set its gap. The melt's height is fixed by an assumed volume for each oxide, which the added thickness mostly repeats.", "note": "This is one small glass. Its step scatters from glass to glass by 0.6 to 1.2 V, depending on the layer, so only the mean of many is a prediction. A state's shares are as the DFT code divides it among the atoms, and another division would give other shares.", "zero_of_the_shifts": "The blank only adds HfO₂ to HfO₂, which should shift nothing, yet its vacuum step lies 0.26 ± 0.05 V from that of the stack with no layer, for an unknown cause. So the zero of these shifts is unsure by about that much, and those from the blank were mostly more negative than the measured ones.", "threshold_shift_of_all_cells_V": {"mean": -0.318, "standard_error": 0.074, "cells": 126, "mean_from_the_stack_with_no_layer": -0.05}, "r2SCAN": {"vacuum_step_hafnia_less_silica_eV": 0.022, "slab_gap_eV": 1.005, "highest_filled_state_shares": {"Si": 0.0, "O": 0.95, "Hf": 0.04, "V": 0.0, "Y": 0.0}, "lowest_empty_state_shares": {"Si": 0.02, "O": 0.29, "Hf": 0.0, "V": 0.69, "Y": 0.0}, "threshold_shift_V": -1.628, "largest_force_left_eV_per_angstrom": 0.252, "dopants": {"V": {"effective_coordination_number": 3.83, "oxygen_bond_angstrom": 1.713, "share_of_its_oxygens_on_Si": 0.36, "share_of_its_oxygens_on_Hf": 0.48}, "Y": {"effective_coordination_number": 4.9, "oxygen_bond_angstrom": 2.217, "share_of_its_oxygens_on_Si": 0.18, "share_of_its_oxygens_on_Hf": 0.64}}, "Si_O_Si_bridges": 42, "oxygens_on_one_Si": 12, "O_O_bonds": 0}, "structure_from_the_learned_potentials": {"cell_angstrom": [10.5, 10.5, 30.0], "elements": "Si Si O O Si O O Si O Si Si Si O O O O Si Si O O O O Si O O O O O Si O Si O O O O O Si O Si O Si O O O O O O O O O Si O Si Si Si Si O Si O O O O O Si Si O O O O O O Si O Hf O Hf O O O O O O O O O Hf O Hf Hf O O O O O O Hf Hf O Hf Hf O O O O O O Hf Hf O Hf Hf Hf O O Hf O Hf O O Hf O Hf O O Hf Hf O Hf O O O O O O Hf O O O O Hf O Hf O O O V O O O O O Y O O O O O O V O V V O Y V O O O V O", "tags": "01100001000110100010110101011010010101101011100000010111000111101101010122212111112121121221121211112112222111212221222222221211222111221122111111111111111111111111111111", "positions_angstrom": [[4.136, 7.156, 6.414], [7.311, 9.868, 12.417], [9.365, 3.612, 17.049], [8.192, 3.64, 8.733], [0.783, 10.255, 6.066], [3.46, 0.611, 9.099], [5.888, 6.121, 8.633], [2.829, 6.397, 10.763], [10.328, 5.417, 8.011], [1.398, 2.364, 6.56], [1.23, 7.497, 5.986], [7.544, 5.56, 12.284], [8.449, 9.224, 11.435], [1.045, 3.868, 6.136], [2.461, 2.728, 10.074], [9.166, 0.664, 8.932], [3.33, 0.616, 7.491], [4.938, 7.411, 9.03], [6.084, 5.073, 12.794], [4.761, 0.127, 6.952], [2.915, 0.68, 11.811], [9.522, 3.161, 14.299], [5.347, 4.935, 7.611], [4.952, 2.573, 10.523], [4.253, 4.158, 8.52], [8.181, 6.139, 13.715], [7.31, 9.97, 7.168], [1.492, 6.432, 9.821], [8.975, 7.73, 11.055], [4.71, 5.647, 6.295], [8.47, 3.277, 10.298], [0.608, 2.029, 7.941], [0.932, 1.259, 5.431], [0.994, 0.574, 10.106], [3.703, 7.352, 7.973], [3.5, 4.924, 10.841], [5.804, 9.42, 7.236], [5.742, 2.314, 12.917], [0.571, 3.697, 14.146], [8.168, 1.87, 6.786], [10.453, 1.528, 9.33], [9.794, 10.191, 6.663], [6.071, 0.1, 11.561], [7.457, 2.116, 10.774], [2.29, 6.81, 12.224], [0.265, 6.257, 5.542], [1.03, 7.616, 7.615], [5.348, 8.243, 6.168], [2.071, 10.156, 7.085], [5.714, 8.797, 8.74], [7.937, 3.423, 7.159], [9.988, 2.721, 10.323], [8.584, 0.428, 7.41], [2.502, 1.115, 10.3], [3.814, 3.615, 9.974], [0.861, 6.545, 12.924], [6.418, 3.913, 6.982], [10.377, 4.962, 6.449], [2.784, 7.264, 5.558], [4.12, 7.357, 10.429], [10.156, 7.219, 12.044], [8.329, 4.421, 11.444], [1.368, 2.35, 13.536], [0.256, 6.779, 8.78], [6.033, 1.739, 11.395], [7.627, 6.827, 11.271], [2.973, 2.084, 6.862], [9.551, 7.553, 9.541], [0.846, 8.879, 5.215], [0.609, 4.955, 13.114], [8.918, 4.305, 6.204], [0.409, 8.787, 14.809], [3.664, 0.334, 24.721], [10.284, 7.331, 23.257], [6.15, 2.082, 22.957], [4.62, 2.724, 17.328], [6.148, 5.581, 22.964], [7.517, 5.683, 19.166], [2.088, 1.259, 20.636], [6.122, 3.047, 18.435], [3.596, 4.022, 13.442], [7.726, 0.427, 13.512], [0.899, 9.08, 22.965], [4.04, 5.388, 16.111], [0.897, 5.582, 22.97], [7.381, 7.416, 18.335], [2.563, 3.98, 20.346], [2.371, 2.082, 24.349], [3.828, 5.708, 20.639], [8.913, 3.83, 24.726], [8.874, 2.087, 22.761], [2.234, 6.967, 20.424], [7.313, 7.45, 16.063], [3.627, 2.089, 22.765], [7.888, 3.154, 20.39], [10.284, 3.832, 23.254], [9.542, 2.003, 20.39], [5.105, 0.494, 21.188], [5.971, 2.322, 20.324], [0.48, 10.49, 17.702], [6.149, 9.081, 22.962], [4.999, 0.8, 16.74], [10.204, 3.787, 21.159], [3.625, 9.08, 22.768], [3.662, 3.831, 24.723], [8.871, 5.581, 22.769], [2.37, 5.58, 24.354], [8.852, 5.203, 20.553], [2.391, 0.328, 17.726], [5.782, 9.218, 20.465], [2.37, 9.08, 24.352], [9.012, 9.385, 20.241], [8.913, 0.334, 24.716], [8.911, 7.331, 24.727], [7.619, 9.08, 24.35], [5.109, 3.951, 21.092], [10.287, 0.332, 23.248], [6.472, 3.83, 24.775], [3.622, 5.581, 22.767], [7.621, 2.082, 24.346], [3.662, 7.331, 24.722], [5.037, 0.332, 23.251], [6.474, 0.333, 24.775], [1.222, 3.83, 24.781], [0.813, 4.151, 17.58], [7.619, 5.58, 24.352], [10.224, 5.291, 19.01], [4.081, 9.764, 17.718], [1.224, 0.332, 24.775], [1.221, 7.334, 24.785], [6.471, 7.332, 24.778], [9.414, 0.513, 18.872], [3.851, 9.327, 19.618], [7.445, 8.057, 20.312], [5.033, 3.831, 23.25], [8.873, 9.078, 22.767], [2.71, 3.34, 17.734], [9.959, 7.158, 20.957], [0.899, 2.083, 22.962], [5.034, 7.329, 23.251], [10.235, 0.252, 21.229], [0.633, 7.1, 19.268], [4.967, 7.334, 21.16], [7.447, 0.154, 20.426], [1.11, 4.107, 15.587], [3.488, 6.381, 17.254], [10.364, 1.236, 16.184], [0.625, 2.509, 18.902], [5.36, 3.18, 15.315], [9.263, 8.64, 14.507], [6.754, 8.603, 13.452], [6.059, 1.021, 14.787], [1.749, 6.089, 17.678], [3.502, 0.791, 14.382], [4.396, 6.005, 18.673], [4.125, 1.892, 19.198], [0.943, 7.334, 14.336], [7.647, 1.749, 16.012], [5.127, 3.845, 13.717], [5.982, 8.94, 18.377], [2.189, 0.819, 13.442], [9.168, 2.409, 15.886], [0.796, 9.14, 19.348], [2.235, 9.605, 20.952], [2.448, 2.491, 19.574], [1.092, 9.979, 13.893], [0.564, 8.999, 16.367], [3.685, 8.054, 16.77], [7.84, 7.679, 14.504], [9.197, 8.127, 18.444]]}, "structure_after_r2SCAN": {"cell_angstrom": [10.5, 10.5, 30.0], "elements": "Si Si O O Si O O Si O Si Si Si O O O O Si Si O O O O Si O O O O O Si O Si O O O O O Si O Si O Si O O O O O O O O O Si O Si Si Si Si O Si O O O O O Si Si O O O O O O Si O Hf O Hf O O O O O O O O O Hf O Hf Hf O O O O O O Hf Hf O Hf Hf O O O O O O Hf Hf O Hf Hf Hf O O Hf O Hf O O Hf O Hf O O Hf Hf O Hf O O O O O O Hf O O O O Hf O Hf O O O V O O O O O Y O O O O O O V O V V O Y V O O O V O", "tags": "01100001000110100010110101011010010101101011100000010111000111101101010122212111112121121221121211112112222111212221222222221211222111221122111111111111111111111111111111", "positions_angstrom": [[4.136, 7.156, 6.414], [7.418, 10.054, 12.366], [9.772, 3.947, 17.258], [8.192, 3.64, 8.733], [0.783, 10.255, 6.066], [3.46, 0.611, 9.099], [5.888, 6.121, 8.633], [2.832, 6.414, 10.749], [10.328, 5.417, 8.011], [1.398, 2.364, 6.56], [1.23, 7.497, 5.986], [7.67, 5.74, 12.188], [8.524, 9.411, 11.341], [1.045, 3.868, 6.136], [2.456, 2.759, 10.007], [9.166, 0.664, 8.932], [3.33, 0.616, 7.491], [4.938, 7.411, 9.03], [6.187, 5.181, 12.521], [4.761, 0.127, 6.952], [2.974, 0.842, 11.811], [9.671, 3.428, 14.495], [5.347, 4.935, 7.611], [4.953, 2.631, 10.538], [4.253, 4.158, 8.52], [8.2, 6.303, 13.665], [7.31, 9.97, 7.168], [1.489, 6.418, 9.811], [9.03, 7.912, 10.985], [4.71, 5.647, 6.295], [8.537, 3.394, 10.306], [0.608, 2.029, 7.941], [0.932, 1.259, 5.431], [1.008, 0.594, 10.114], [3.703, 7.352, 7.973], [3.476, 4.932, 10.87], [5.804, 9.42, 7.236], [5.734, 2.399, 12.958], [0.695, 3.98, 14.176], [8.168, 1.87, 6.786], [10.454, 1.532, 9.335], [9.794, 10.191, 6.663], [6.154, 0.23, 11.52], [7.474, 2.346, 10.891], [2.33, 6.929, 12.177], [0.265, 6.257, 5.542], [1.03, 7.616, 7.615], [5.348, 8.243, 6.168], [2.071, 10.156, 7.085], [5.714, 8.797, 8.74], [7.937, 3.423, 7.159], [10.015, 2.745, 10.308], [8.584, 0.428, 7.41], [2.514, 1.158, 10.295], [3.806, 3.644, 9.978], [0.892, 6.73, 12.866], [6.418, 3.913, 6.982], [10.377, 4.962, 6.449], [2.784, 7.264, 5.558], [4.133, 7.354, 10.418], [10.207, 7.416, 11.977], [8.529, 4.646, 11.344], [1.446, 2.662, 13.492], [0.256, 6.779, 8.78], [6.052, 1.859, 11.433], [7.68, 7.022, 11.203], [2.973, 2.084, 6.862], [9.582, 7.641, 9.476], [0.846, 8.879, 5.215], [0.588, 5.161, 13.062], [8.918, 4.305, 6.204], [0.524, 9.022, 14.653], [4.263, 1.072, 24.663], [10.883, 8.069, 23.2], [6.749, 2.82, 22.899], [5.045, 3.475, 17.229], [6.747, 6.319, 22.907], [8.023, 6.526, 19.133], [2.727, 2.007, 20.621], [6.634, 3.676, 18.272], [3.802, 4.304, 13.694], [7.917, 0.645, 13.391], [1.498, 9.818, 22.907], [4.631, 5.64, 16.277], [1.495, 6.32, 22.913], [7.944, 8.217, 18.259], [3.092, 4.775, 20.298], [2.97, 2.82, 24.291], [4.435, 6.387, 20.636], [9.512, 4.568, 24.668], [9.472, 2.825, 22.704], [2.816, 7.612, 20.454], [7.512, 7.812, 16.044], [4.225, 2.827, 22.707], [8.358, 3.975, 20.322], [10.883, 4.57, 23.196], [9.95, 2.675, 20.362], [5.71, 1.209, 21.074], [6.502, 3.044, 20.196], [0.832, 10.702, 17.598], [6.748, 9.819, 22.904], [5.272, 1.468, 16.613], [10.679, 4.499, 21.11], [4.224, 9.818, 22.711], [4.261, 4.569, 24.666], [9.47, 6.319, 22.711], [2.969, 6.318, 24.296], [9.333, 5.888, 20.523], [2.736, 0.592, 17.592], [6.255, 9.914, 20.381], [2.969, 9.818, 24.295], [9.611, 10.15, 20.236], [9.512, 1.072, 24.658], [9.51, 8.07, 24.67], [8.218, 9.818, 24.292], [5.675, 4.674, 21.017], [10.886, 1.07, 23.191], [7.07, 4.568, 24.717], [4.22, 6.319, 22.71], [8.22, 2.82, 24.288], [4.26, 8.069, 24.664], [5.636, 1.07, 23.193], [7.073, 1.072, 24.717], [1.82, 4.568, 24.723], [1.207, 4.737, 17.574], [8.218, 6.318, 24.294], [10.68, 5.999, 18.912], [4.526, 10.314, 17.587], [1.823, 1.071, 24.718], [1.82, 8.072, 24.727], [7.07, 8.07, 24.72], [10.054, 1.184, 18.793], [4.361, 9.994, 19.521], [7.999, 8.932, 20.212], [5.632, 4.569, 23.192], [9.472, 9.816, 22.709], [3.076, 3.91, 17.669], [10.477, 7.85, 20.9], [1.498, 2.821, 22.904], [5.633, 8.067, 23.194], [10.904, 0.999, 21.166], [1.241, 7.688, 19.34], [5.556, 8.073, 21.087], [8.213, 1.146, 20.453], [1.301, 4.536, 15.543], [4.049, 6.868, 17.236], [10.968, 1.686, 16.184], [1.124, 3.281, 19.015], [5.992, 3.673, 15.188], [9.371, 8.834, 14.417], [6.886, 8.805, 13.403], [6.677, 1.512, 14.931], [2.326, 6.651, 17.66], [3.338, 0.928, 14.451], [4.942, 6.682, 18.661], [4.607, 2.68, 19.098], [1.03, 7.546, 14.246], [8.223, 1.806, 16.298], [5.354, 4.056, 13.632], [6.503, 9.69, 18.276], [2.158, 1.059, 13.406], [9.626, 2.708, 16.132], [1.32, 9.712, 19.404], [2.779, 10.374, 20.911], [2.924, 3.264, 19.563], [1.016, 10.211, 13.639], [0.853, 9.307, 16.155], [4.292, 8.509, 16.668], [7.955, 7.888, 14.451], [9.745, 9.009, 18.295]]}, "run_times": ["melt and quench of 2 cells with the learned potential PET-MAD, 64 runs (170 atoms): 2,615 to 6,395 s each on 4 vCPUs (AMD EPYC, Intel Xeon).", "r²SCAN relaxation, 128 runs (170 atoms): 99 to 728 s each on 16 vCPUs (AMD EPYC, Intel Xeon).", "HSE06 single point, 4 runs (170 atoms): 606 to 1,028 s each on 16 vCPUs (AMD EPYC, Intel Xeon)."]}